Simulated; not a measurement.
{"formula": "SrMg6Cu2", "space_group": "P4/mmm", "property": "plasma frequency and Fermi velocity", "method": {"name": "r²SCAN", "program": "The DFT code and BoltzTraP2 26.3.1", "known_error": "In our tests on 28 metals, its plasma frequencies missed the measured ones by 13% in the median and were mostly too high, most of all in the magnets Fe and FeSn, at 1.7 and 2.6 times the measured."}, "notes": ["BoltzTraP2 interpolated the bands from 1672 irreducible k-points. The sums over the Fermi surface are at 300 K, without spin–orbit coupling. The plasma frequency is Drude's, unscreened. All electrons are taken to have one mean free path λ, which isn't calculated. Correlations that make electrons heavier are left out."], "values": {"plasma_frequency_eV": 6.31, "rms_fermi_velocity_1e5_m_per_s": 8.93, "resistivity_times_mean_free_path_1e-16_ohm_m2": 11.5, "lowest_plasma_frequency_eV": 5.47, "highest_plasma_frequency_eV": 6.69, "resistivity_times_mean_free_path_along_best_axis_1e-16_ohm_m2": 10.2, "resistivity_times_mean_free_path_along_worst_axis_1e-16_ohm_m2": 15.3}, "structure": {"cell": {"a": 4.433, "c": 10.202}, "sites": [["Sr", "1a", 0, 0, 0], ["Mg", "1b", 0, 0, 0.5], ["Mg", "1d", 0.5, 0.5, 0.5], ["Mg", "4i", 0, 0.5, 0.277], ["Cu", "2h", 0.5, 0.5, 0.1203]], "relaxed_in": "r²SCAN", "starting_structure": "a calculated one from the Alexandria database"}, "ground_state": {"method": "r²SCAN", "program": "dft", "energy_above_hull_meV_per_atom": 72, "magnetic_order": "none"}, "notes_on_the_results": {"notes": ["The plasma frequency is 6.69 eV in the ab plane and 5.47 along c, with a root mean square of 6.31. On their own k-mesh, these sums have 0.42 states per eV and atom at the Fermi level.", "The resistivity times λ is 10.2 × 10⁻¹⁶ Ω m² in the ab plane and 15.3 along c, with a harmonic mean of 11.5."]}, "run_times": {"this_property": ["r²SCAN single point with band energies (9 atoms, 256 k-points, bands at 50 k-points): 18 s on 4 vCPUs (AMD EPYC).", "r²SCAN single point with band energies, 8 runs (9 atoms, 256 k-points): from 8 s (bands at 115 k-points) to 26 s (bands at 1,672 k-points) on 16 vCPUs (AMD EPYC), summing to 1.8 min.", "BoltzTraP2, band interpolation and Boltzmann transport, 5 runs (9 atoms, 8 bands): from 21 s (115 irreducible k-points) to 45 s (1,672 irreducible k-points) on 4 vCPUs (Intel Xeon), summing to 2.5 min.", "Together these used 40 vCPU-minutes."]}}